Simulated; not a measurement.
{"formula": "Zn2MoO4(TeO3)", "space_group": "P2_1", "property": "surface energy and band edges", "of": {"face": "(1 0 1)", "termination": "O, with OTe at 0.90 Å, MoO at 1.74 Å, 2 O at 2.30 Å, ZnO2 at 2.57 Å and Zn at 3.09 Å beneath it as cut"}, "method": {"name": "r²SCAN on a slab, with HSE06 for the band edges that are marked so", "program": "dft", "known_error": "In our tests on ten faces, ionisation energies were on average 0.4 eV off in HSE06 and 0.8 in r²SCAN, and up to 1.1 and 1.7 too low (MgO), and seven faces' affinities 0.3 and 0.4 eV off on average, and up to 0.9 and 1.2; the surface energy is untested."}, "notes": ["The band edges are the crystal's own, and leave out the face's states in the gap.", "The cut isn't flat, but goes round some atoms.", "The cut breaks 7.4 Zn–O (1.95 to 2.17 Å) bonds per nm², for the two new faces together.", "The slab is bare and stoichiometric. A learned potential (PET-OMat) chose its cut and starting positions, from which r²SCAN relaxed it, with its middle held. A reconstruction may have been missed.", "The values leave out spin–orbit coupling.", "The remaining notes are on the crystal's structure and ground state.", "In a wide-gap oxide of Ti, V, Nb, Ta, Mo or W, the gap in r²SCAN is typically 0 to 15% below the measured edge of absorption, by our tests."], "caution": "Some of these results are doubtful; see the notes after them.", "values": {"surface_energy_J_per_m2": 0.52, "ionisation_energy_eV": 7.77, "electron_affinity_eV": 3.95, "ionisation_energy_hse06_eV": 8.43, "electron_affinity_hse06_eV": 3.63, "gap_at_face_eV": 3.55, "filled_surface_states_above_valence_top_eV": 0.27, "tensile_surface_stress_averaged_over_directions_N_per_m": 0.2, "outer_atoms_move_out_from_slab_middle_A": {"O": -0.31}}, "structure": {"cell": {"a": 5.163, "b": 8.43, "c": 7.267, "beta": 99.53}, "sites": [["Zn", "2a", 0.0233, 0, 0.2616], ["Zn", "2a", 0.4476, 0.176, 0.9859], ["Mo", "2a", 0.4227, 0.67, 0.4832], ["Te", "2a", 0.0141, 0.8886, 0.8574], ["O", "2a", 0.1882, 0.346, 0.954], ["O", "2a", 0.2057, 0.6972, 0.8689], ["O", "2a", 0.2212, 0.5204, 0.5522], ["O", "2a", 0.2454, 0.8484, 0.4473], ["O", "2a", 0.2522, 0.9891, 0.0487], ["O", "2a", 0.2872, 0.1935, 0.3453], ["O", "2a", 0.4966, 0.1096, 0.7337]], "relaxed_in": "r²SCAN", "starting_structure": "a measured one from the Crystallography Open Database", "slab": {"atoms": 110, "thickness_A": 19.3, "surface_cell": {"a": 8.43, "b": 9.59, "gamma": 90.0}}}, "ground_state": {"method": "r²SCAN", "program": "dft", "energy_above_hull_meV_per_atom": 0, "magnetic_order": "none"}, "notes_on_the_results": {"notes": ["The surface stress isn't converged with thickness: a thinner slab gives -0.3 N/m.", "Another cut of this face gives 0.61 J/m²."]}, "run_times": {"this_property": ["The learned potential PET-OMat, first guess at the structure, which DFT may not use (22 atoms): 16 s on 4 vCPUs (AMD EPYC).", "The learned potential PET-OMat, screening and relaxations of candidate slabs, 4 runs (at most 128 atoms): from 2.4 min (1 face) to 10 min (13 faces) on 16 vCPUs, summing to 21 min.", "r²SCAN relaxation in a fixed cell, 6 runs (cell with vacuum): from 30 s (44 atoms, 8 k-points, 7 steps) to 1.7 min (110 atoms, 4 k-points, 9 steps) on 16 vCPUs (AMD EPYC), summing to 5.7 min.", "r²SCAN single point, 17 runs: from 10 s (44 atoms, 18 k-points) to 11 min (132 atoms, 48 k-points, cell with vacuum) on 16 vCPUs (AMD EPYC), summing to 26 min.", "r²SCAN single point, 3 runs (22 atoms): from 25 s (63 k-points) to 27 s (40 k-points) on 4 vCPUs (AMD EPYC), summing to 77 s.", "r²SCAN single point with band energies, 3 runs (cell with vacuum): from 74 s (66 atoms, 12 k-points, bands at 29 k-points) to 2.2 min (110 atoms, 9 k-points, bands at 14 k-points) on 16 vCPUs (AMD EPYC), summing to 5.5 min.", "r²SCAN single point with band energies, 2 runs (22 atoms, bands at 1 k-point): 15 s (20 k-points) and 16 s (24 k-points) on 4 vCPUs (AMD EPYC).", "HSE06 single point with band energies (22 atoms, 20 k-points, bands at 1 k-point): 61 s on 16 vCPUs (Intel Xeon).", "HSE06 single point, 3 runs (cell with vacuum): from 70 s (44 atoms, 6 k-points) to 1.9 min (66 atoms, 4 k-points) on 16 vCPUs (AMD EPYC), summing to 4.7 min.", "Together these used 17 vCPU-hours.", "These runs were for 5 cuts of its faces together."]}}